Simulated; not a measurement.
{"formula": "YZrCu6", "space_group": "Pmm2", "property": "plasma frequency and Fermi velocity", "method": {"name": "r²SCAN", "program": "The DFT code and BoltzTraP2 26.3.1", "known_error": "In our tests on 28 metals, its plasma frequencies missed the measured ones by 13% in the median and were mostly too high, most of all in the magnets Fe and FeSn, at 1.7 and 2.6 times the measured."}, "notes": ["BoltzTraP2 interpolated the bands from 295 irreducible k-points. The sums over the Fermi surface are at 300 K, without spin–orbit coupling. The plasma frequency is Drude's, unscreened. All electrons are taken to have one mean free path λ, which isn't calculated. Correlations that make electrons heavier are left out."], "structure": {"cell": {"a": 4.318, "b": 5.845, "c": 4.82}, "sites": [["Y", "1a", 0, 0, 0], ["Zr", "1d", 0.5, 0.5, 0.2935], ["Cu", "1b", 0, 0.5, 0.946], ["Cu", "1c", 0.5, 0, 0.419], ["Cu", "2g", 0, 0.2658, 0.4957], ["Cu", "2h", 0.5, 0.2869, 0.7914]], "relaxed_in": "r²SCAN", "starting_structure": "a calculated one from the Open Quantum Materials Database"}, "values": {"plasma_frequency_eV": 3.77, "rms_fermi_velocity_1e5_m_per_s": 3.6, "resistivity_times_mean_free_path_1e-16_ohm_m2": 14.1, "lowest_plasma_frequency_eV": 3.14, "highest_plasma_frequency_eV": 4.26, "resistivity_times_mean_free_path_along_best_axis_1e-16_ohm_m2": 11.4, "resistivity_times_mean_free_path_along_worst_axis_1e-16_ohm_m2": 18.9}, "ground_state": {"method": "r²SCAN", "program": "dft", "energy_above_hull_meV_per_atom": 70, "magnetic_order": "none"}, "notes_on_the_results": {"notes": ["The plasma frequency is 4.26 eV along b, 3.84 along a and 3.14 along c, with a root mean square of 3.77. On their own k-mesh, these sums have 0.64 states per eV and atom at the Fermi level.", "The resistivity times λ is 11.4 × 10⁻¹⁶ Ω m² along b, 13.9 along a and 18.9 along c, with a harmonic mean of 14.1."]}, "run_times": {"this_property": ["r²SCAN single point with band energies (8 atoms, 360 k-points, bands at 112 k-points): 33 s on 4 vCPUs (AMD EPYC).", "r²SCAN single point with band energies, 2 runs (8 atoms, 360 k-points): 17 s (bands at 295 k-points) and 22 s (bands at 320 k-points) on 16 vCPUs (AMD EPYC).", "BoltzTraP2, band interpolation and Boltzmann transport, 2 runs (8 atoms): 3 s (5 bands, 112 irreducible k-points) and 4 s (6 bands, 295 irreducible k-points) on 4 vCPUs (AMD EPYC).", "Together these used 13 vCPU-minutes."]}}